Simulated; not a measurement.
{"material": "AlN with Zn on 8.33% of the cation sites and Ta on 4.17% of the cation sites, stress-free", "series": ["AlN with 4 X on cation sites and 2 Ta on cation sites, in a cell of 48 formula units, stress-free: the element X changes", "AlN with 4 Zn on cation sites and 2 X on cation sites, in a cell of 48 formula units, stress-free: the element X changes", "AlN with 2n Zn on cation sites and n Ta on cation sites, in a cell of 48 formula units, stress-free: the number n changes"], "method": "Plane-wave PAW DFT in our DFT code, with static nuclei, in a neutral periodic cell of 48 formula units, Al42Zn4Ta2N48. Structures were searched with the learned potential PET-MAD, which also proposed the steps, and relaxed on r²SCAN+rVV10's forces at the k-point (¼, ¼, ¼). Values in r²SCAN, PBEsol and LDA are each relaxed again in that functional, on its own lattice, and HSE06's are single points on the r²SCAN+rVV10 structures. Energies, gaps and charges are taken on four k-points that include Γ, after a search for lower electronic states, which also tries spin in the main method, and in the others if the gap is narrow. A gap is between the last filled and the first empty level there, a defect's included. The smooth cutoff is centred at 570 eV, or 510 eV in HSE06. The cell's size and c/a are free, and it keeps its hexagonal or cubic shape. The cations are in one fixed quasi-random arrangement. Coordinations are Hoppe's effective ones, with their weighted bond lengths. The layered structure is the wurtzite's own cell, relaxed with each column's mean buckling held at zero, so it needn't be a minimum. Rock salt and zinc blende have a quasi-random arrangement of their own. Two cells' levels are lined up by the mean electrostatic potential at their N atoms. There is no vibrational, surface or interface energy.", "known_errors": ["The checks against measurements give mean differences, for r²SCAN+rVV10 unless another method is named. Our marks were set beforehand. A value's is in brackets, and changes between compositions or stresses have to be within 50% of their size, with 80% going the right way.", "The lattice constant a, against AlScN and GaScN films: 0.8% off on 13 values (mark 1%); the changes are 31% off; 9 of 9 go the right way. This met our marks.", "The ratio c/a, against AlScN, AlBN, GaScN and ZnMgO films: 0.9% off on 20 values (mark 1.5%); the changes are 33% off; 12 of 12 go the right way. This met our marks.", "The HSE06 gap, against AlScN, AlBN, AlYN and ZnMgO films: 12% off on 13 values (mark 10%); the changes are 39% off; 7 of 8 go the right way. This missed our marks.", "The dopant's share past which rock salt is lower than wurtzite, against where it first appears in films: 33% off on 4 values (mark 25%). This missed our marks. It's 49% against 35 to 40% in AlScN, 37% against 58% in ZnMgO, and 19% against 30% in AlCrN.", "Other dopants weren't checked, nor the effects of vacancies or strain.", "VASP's r²SCAN+rVV10 differs by 1% on 7 energies (of 339 meV per formula unit on average).", "In undoped crystals, on 33 energies (of 350 meV per formula unit on average), the differences from the RPA are 3% for r²SCAN+rVV10, 5% for r²SCAN, 9% for PBEsol, 6% for LDA and 4% for HSE06.", "A doped cell's stress-free phases are searched twice, the second time harder. So a lower form may remain.", "Another quasi-random arrangement of the dopants changed 36 energies between phases by 5% on average, and 27 meV per formula unit at most."], "energy_over_the_wurtzite_phase_meV_per_formula_unit": {"layered hexagonal (held flat)": {"r²SCAN+rVV10": 209.5, "r²SCAN": 219.7, "PBEsol": 177.4, "LDA": 175.5, "HSE06": 206.7, "methods_agree_on_the_sign": "yes"}, "rock salt": {"r²SCAN+rVV10": 333.2, "r²SCAN": 376.3, "PBEsol": 246.6, "LDA": 235.9, "HSE06": 327.3, "methods_agree_on_the_sign": "yes"}, "zinc blende": {"r²SCAN+rVV10": 82.1, "r²SCAN": 82.3, "PBEsol": 75.5, "LDA": 77.1, "HSE06": 87.4, "methods_agree_on_the_sign": "yes"}}, "lowest_of_these": {"r²SCAN+rVV10": "wurtzite", "r²SCAN": "wurtzite", "PBEsol": "wurtzite", "LDA": "wurtzite", "HSE06": "wurtzite"}, "changes": {"from": "AlN, stress-free", "the layered hexagonal (held flat) phase's energy over the wurtzite phase's, in meV per formula unit": {"r²SCAN+rVV10": -7.9, "r²SCAN": -7.7, "PBEsol": -7.3, "LDA": -5.7, "HSE06": -9.2, "methods_agree_on_the_sign": "yes"}, "the rock salt phase's energy over the wurtzite phase's, in meV per formula unit": {"r²SCAN+rVV10": 32.3, "r²SCAN": 34.1, "PBEsol": 37.9, "LDA": 41.9, "HSE06": 36.9, "methods_agree_on_the_sign": "yes"}, "the zinc blende phase's energy over the wurtzite phase's, in meV per formula unit": {"r²SCAN+rVV10": 34.2, "r²SCAN": 34.0, "PBEsol": 31.0, "LDA": 32.0, "HSE06": 35.1, "methods_agree_on_the_sign": "yes"}, "the wurtzite phase's gap, in eV": {"r²SCAN+rVV10": -1.71, "r²SCAN": -1.7, "PBEsol": -1.34, "LDA": -1.67, "HSE06": -1.54, "methods_agree_on_the_sign": "yes"}, "the wurtzite phase's last filled and first empty levels, in eV": {"HSE06": [0.57, -0.96]}}, "phases": {"wurtzite": {"search": "PET-MAD relaxed 51 starts, of which 51 kept this phase, and r²SCAN+rVV10 refined 2.", "r²SCAN+rVV10": {"a_A": 3.131, "c_A": 5.009, "c_over_a": 1.6, "mean_u": 0.3817, "least_and_most_buckling_of_a_column_A": [0.52, 0.63], "volume_per_cation_site_A3": 21.27, "by_element": {"Al": {"coordination": 4.0, "bond_A": 1.891, "bader_charge_e": 2.5}, "Zn": {"coordination": 4.0, "bond_A": 2.019, "bader_charge_e": 1.1}, "Ta": {"coordination": 3.9, "bond_A": 1.937, "bader_charge_e": 2.51}, "N": {"coordination": 3.9, "bond_A": 1.901, "bader_charge_e": -2.38}}}, "r²SCAN": {"a_A": 3.135, "c_A": 5.017}, "PBEsol": {"a_A": 3.139, "c_A": 5.017}, "LDA": {"a_A": 3.114, "c_A": 4.976}, "gap_eV": {"r²SCAN+rVV10": 3.18, "r²SCAN": 3.2, "PBEsol": 2.77, "LDA": 2.75, "HSE06": 4.09}}, "layered hexagonal (held flat)": {"r²SCAN+rVV10": {"a_A": 3.314, "c_A": 4.203, "c_over_a": 1.268, "mean_u": 0.5, "least_and_most_buckling_of_a_column_A": [0.0, 0.0], "volume_per_cation_site_A3": 19.99, "by_element": {"Al": {"coordination": 4.6, "bond_A": 1.946, "bader_charge_e": 2.52}, "Zn": {"coordination": 4.6, "bond_A": 2.067, "bader_charge_e": 1.16}, "Ta": {"coordination": 4.7, "bond_A": 1.991, "bader_charge_e": 2.56}, "N": {"coordination": 4.6, "bond_A": 1.956, "bader_charge_e": -2.41}}}, "r²SCAN": {"a_A": 3.318, "c_A": 4.211}, "PBEsol": {"a_A": 3.324, "c_A": 4.209}, "LDA": {"a_A": 3.298, "c_A": 4.17}, "gap_eV": {"r²SCAN+rVV10": 2.12, "r²SCAN": 2.13, "PBEsol": 1.76, "LDA": 1.74, "HSE06": 2.94}, "last_filled_and_first_empty_levels'_shifts_from_the_wurtzite_phase_eV": {"HSE06": [0.84, -0.32]}}, "rock salt": {"search": "PET-MAD relaxed 51 starts, of which 51 kept this phase, and r²SCAN+rVV10 refined 2.", "r²SCAN+rVV10": {"a_A": 4.086, "volume_per_cation_site_A3": 17.05, "by_element": {"Al": {"coordination": 5.9, "bond_A": 2.027, "bader_charge_e": 2.54}, "Ta": {"coordination": 5.9, "bond_A": 2.063, "bader_charge_e": 2.67}, "Zn": {"coordination": 5.9, "bond_A": 2.128, "bader_charge_e": 1.21}, "N": {"coordination": 5.9, "bond_A": 2.036, "bader_charge_e": -2.44}}}, "r²SCAN": {"a_A": 4.091}, "PBEsol": {"a_A": 4.095}, "LDA": {"a_A": 4.06}, "gap_eV": {"r²SCAN+rVV10": 1.85, "r²SCAN": 1.88, "PBEsol": 1.46, "LDA": 1.39, "HSE06": 2.74}, "last_filled_and_first_empty_levels'_shifts_from_the_wurtzite_phase_eV": {"HSE06": [0.76, -0.6]}}, "zinc blende": {"search": "PET-MAD relaxed 51 starts, of which 51 kept this phase, and r²SCAN+rVV10 refined 2.", "r²SCAN+rVV10": {"a_A": 4.404, "volume_per_cation_site_A3": 21.36, "by_element": {"Al": {"coordination": 3.9, "bond_A": 1.89, "bader_charge_e": 2.49}, "Ta": {"coordination": 4.0, "bond_A": 1.938, "bader_charge_e": 2.49}, "Zn": {"coordination": 3.9, "bond_A": 2.02, "bader_charge_e": 1.07}, "N": {"coordination": 3.9, "bond_A": 1.9, "bader_charge_e": -2.37}}}, "r²SCAN": {"a_A": 4.41}, "PBEsol": {"a_A": 4.413}, "LDA": {"a_A": 4.378}, "gap_eV": {"r²SCAN+rVV10": 1.73, "r²SCAN": 1.77, "PBEsol": 1.32, "LDA": 1.29, "HSE06": 2.46}, "last_filled_and_first_empty_levels'_shifts_from_the_wurtzite_phase_eV": {"HSE06": [0.91, -0.72]}}}, "r²SCAN+rVV10_structure_of_the_wurtzite_phase": {"cell_A": [[9.394, 0.0, 0.0], [0.0, 10.847, 0.0], [0.0, 0.0, 10.019]], "fractional_positions": {"Al": "0.9997 0.0023 0.0003; 0.1659 0.2490 0.9999; 0.9998 0.1673 0.2499; 0.1633 0.4153 0.2514; 0.0003 0.0015 0.4991; 0.1662 0.2502 0.4980; 0.9993 0.1670 0.7490; 0.1612 0.4111 0.7522; 0.9996 0.4988 0.0005; 0.1617 0.7528 0.0036; 0.0069 0.6640 0.2515; 0.1668 0.9191 0.2514; 0.9990 0.4975 0.5019; 0.1630 0.7538 0.4931; 0.9952 0.6636 0.7502; 0.1641 0.9228 0.7521; 0.3324 0.0018 0.9980; 0.4997 0.2488 0.0007; 0.3316 0.1679 0.2505; 0.4967 0.4106 0.2515; 0.4998 0.2482 0.4986; 0.3336 0.1658 0.7494; 0.3322 0.4937 0.0049; 0.5013 0.7537 0.9975; 0.3271 0.6645 0.2554; 0.4981 0.9245 0.2522; 0.4994 0.7562 0.4966; 0.5020 0.9242 0.7513; 0.6676 0.0019 0.0000; 0.8329 0.2488 0.9995; 0.6677 0.1666 0.2501; 0.6680 0.0013 0.4996; 0.8332 0.2495 0.5003; 0.6659 0.1667 0.7487; 0.8333 0.4154 0.7479; 0.6662 0.4960 0.9940; 0.8371 0.7528 0.9939; 0.8358 0.9239 0.2517; 0.6677 0.4927 0.5062; 0.8386 0.7532 0.5025; 0.6738 0.6659 0.7517; 0.8342 0.9194 0.7498", "Zn": "0.3322 0.0026 0.5014; 0.5049 0.4093 0.7531; 0.3332 0.4942 0.4928; 0.8418 0.4104 0.2556", "Ta": "0.3323 0.6668 0.7438; 0.6678 0.6665 0.2462", "N": "0.0012 0.0002 0.1891; 0.1653 0.2499 0.1884; 0.9986 0.1657 0.4403; 0.1543 0.4125 0.4375; 0.9990 0.0007 0.6904; 0.1658 0.2483 0.6903; 0.0002 0.1664 0.9386; 0.1658 0.4158 0.9413; 0.0089 0.5063 0.1855; 0.1679 0.7514 0.1910; 0.9984 0.6655 0.4411; 0.1552 0.9140 0.4368; 0.0009 0.5001 0.6935; 0.1587 0.7531 0.6890; 0.0005 0.6673 0.9391; 0.1646 0.9158 0.9421; 0.3324 0.0005 0.1887; 0.5003 0.2467 0.1899; 0.3321 0.1769 0.4355; 0.5120 0.4121 0.4370; 0.3323 0.9972 0.7048; 0.4996 0.2382 0.6860; 0.3326 0.1675 0.9411; 0.4986 0.4160 0.9544; 0.3325 0.5004 0.1944; 0.4940 0.7522 0.1888; 0.3336 0.6782 0.4433; 0.5121 0.9141 0.4364; 0.3223 0.5008 0.6997; 0.5090 0.7528 0.6894; 0.3324 0.6672 0.9416; 0.5013 0.9166 0.9416; 0.6669 0.9980 0.1892; 0.8331 0.2392 0.1856; 0.6687 0.1650 0.4396; 0.8334 0.4162 0.4546; 0.6690 0.9992 0.6906; 0.8330 0.2487 0.6918; 0.6658 0.1661 0.9391; 0.8335 0.4162 0.9396; 0.6583 0.5021 0.1855; 0.8402 0.7532 0.1877; 0.6682 0.6657 0.4410; 0.8338 0.9162 0.4406; 0.6751 0.5068 0.6920; 0.8347 0.7523 0.6918; 0.6674 0.6683 0.9446; 0.8338 0.9177 0.9403"}}, "run_times": ["one phase's search with PET-MAD, and its r²SCAN+rVV10 relaxations in our DFT code, 6 runs (96 atoms): 80 to 194 s each on 8 vCPUs (AMD EPYC, Intel Xeon).", "one route's r²SCAN+rVV10 relaxations and elastic bands in our DFT code, with starts and steps from PET-MAD (96 atoms): 655 s on 8 vCPUs (Intel Xeon).", "r²SCAN+rVV10 single points in our DFT code, with a search for lower electronic states and Bader charges (96 atoms): 925 s on 8 vCPUs (Intel Xeon).", "the phases, bands and saddle relaxed again in r²SCAN, in our DFT code, with steps from PET-MAD (96 atoms): 486 s on 8 vCPUs (Intel Xeon).", "r²SCAN single points in our DFT code, with a search for lower electronic states (96 atoms): 300 s on 8 vCPUs (Intel Xeon).", "the phases, bands and saddle relaxed again in PBEsol, in our DFT code, with steps from PET-MAD (96 atoms): 858 s on 8 vCPUs (Intel Xeon).", "PBEsol single points in our DFT code, with a search for lower electronic states (96 atoms): 179 s on 8 vCPUs (Intel Xeon).", "the phases, bands and saddle relaxed again in LDA, in our DFT code, with steps from PET-MAD (96 atoms): 360 s on 8 vCPUs (Intel Xeon).", "LDA single points in our DFT code, with a search for lower electronic states (96 atoms): 68 s on 8 vCPUs (Intel Xeon).", "HSE06 single points in our DFT code, with a search for lower electronic states (96 atoms): 1,242 s on 16 vCPUs (Intel Xeon)."]}